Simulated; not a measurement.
{"formula": "EuSiF6", "space_group": "R-3m", "property": "lattice thermal conductivity", "of": {"temperature_K": 300}, "method": {"name": "harmonic phonons by finite displacements in r²SCAN", "program": "Our DFT code for the forces and phonopy 4.13 for the interpolation, with our own scripts for the force constants and sums", "known_error": "In our tests of r²SCAN, 11 of 136 crystals with a measured structure had an imaginary mode, and in 7 crystals whose lowest mode was at 20i to 73i cm⁻¹, VASP's lay within 9 cm⁻¹ of it."}, "notes": ["The remaining notes are on the crystal's structure and ground state.", "r²SCAN can make the volume of a compound of divalent Eu 5% too small.", "Going by its formulas, the lowest mixture of competing phases holds more trivalent Eu than the crystal does. r²SCAN binds that ion too weakly, and so puts the crystal too low against that mixture, by up to about 30 meV per atom.", "r²SCAN puts europium's filled 4f states too high, so the real gap may be much wider than r²SCAN's.", "r²SCAN can choose the wrong magnetic order, or give one to a crystal that really has none."], "caution": "Some of these results are doubtful; see the notes after them.", "structure": {"cell": {"a": 6.981, "c": 6.664}, "sites": [["Eu", "3a", 0, 0, 0], ["Si", "3b", 0, 0, 0.5], ["F", "18h", 0.1128, 0.8872, 0.6504]], "relaxed_in": "r²SCAN", "starting_structure": "a calculated one, made by putting other elements into a structure from the Materials Project or the Crystallography Open Database and relaxing it with the learned potential PET-OMat"}, "values": {"conductivity_W_per_m_K": null}, "ground_state": {"method": "r²SCAN", "program": "our DFT code", "energy_above_hull_meV_per_atom": 0, "magnetic_order": "ferromagnetic", "kind_of_order_is_decided_in_this_method": false}, "notes_on_the_results": {"notes": ["No conductivity was calculated, since the Boltzmann equation needs every phonon to be real.", "There are imaginary modes at 1 of the 6 wavevectors that were calculated. The lowest calculated mode is 18i cm⁻¹ at Γ. It has 100% of its kinetic energy on F, and moves the atoms mostly perpendicular to c. F moves furthest. So the crystal would probably distort at 0 K, unless zero-point motion prevents it. Heat can make such a structure stable, which harmonic phonons can't show.", "The remaining notes are on the crystal's structure and ground state.", "The magnetic order is undecided, since the lowest states are too close to rank with confidence.", "The gap depends on the order: in r²SCAN and on the same k-points, another state, with opposed spins and no net moment, has a gap that is 0.18 eV wider."]}, "run_times": {"this_property": ["Our DFT code, r²SCAN single point (8 atoms, 432 k-points, spin-polarised): 16 s on 4 vCPUs (Intel Xeon).", "Our DFT code, r²SCAN single point, 38 runs (spin-polarised): from 22 s (8 atoms, 432 k-points) to 2.5 min (32 atoms, 108 k-points) on 16 vCPUs, summing to 34 min.", "Our DFT code, PBEsol+U single point, 2 runs (8 atoms, spin-polarised): 4 s (100 k-points) and 8 s (432 k-points) on 4 vCPUs (Intel Xeon).", "Our DFT code, PBEsol+U relaxation (8 atoms, 100 k-points, spin-polarised, 7 steps): 9 s on 4 vCPUs (Intel Xeon).", "Our DFT code, PBEsol+U single point with band energies, 2 runs (8 atoms, 432 k-points, spin-polarised): 7 s (bands at 29 k-points) and 9 s (bands at 82 k-points) on 4 vCPUs (Intel Xeon).", "Our DFT code, PBEsol+U DFPT permittivity and Born charges with their ground state (8 atoms, 100 k-points, further k-points of its own for the field's response, spin-polarised): 16 s on 4 vCPUs (Intel Xeon).", "phonopy, phonon spectrum and thermal properties from given force constants (8 atoms): 2 s on 4 vCPUs (Intel Xeon).", "phonopy, phonon density of states from given force constants (8 atoms): 1 s on 4 vCPUs (Intel Xeon).", "Together these used 9.3 vCPU-hours."]}}